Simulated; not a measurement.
{"formula": "CsMgAsCl6", "space_group": "P312", "property": "relaxed structure and formation energy", "method": {"name": "r²SCAN+rVV10", "program": "dft"}, "notes": ["A learned potential took the relaxation's first steps, and DFT finished it. No distortion of lower symmetry was looked for, except any that an order of spins or orbitals brings, so the crystal may be unstable against one.", "The hull is built from a list of measured and predicted phases of these elements, in the same method. Most of those were relaxed by a learned potential and then loosely by DFT, which in a few left the potential's cell as it was.", "The formation energy is relative to bcc Cs, hcp Mg, grey As and Cl₂ molecules.", "Our list of phases has no other structure of this formula, so none was compared.", "The gap of a halide in r²SCAN+rVV10 is typically 25 to 35% too narrow, by our tests."], "structure": {"cell": {"a": 6.45, "c": 7.801}, "sites": [["Cs", "1a", 0, 0, 0], ["Mg", "1d", "1/3", "2/3", 0.5], ["As", "1f", "2/3", "1/3", 0.5], ["Cl", "6l", 0.3668, -0.0007, 0.6834]], "relaxed_in": "r²SCAN+rVV10", "before_relaxation": {"source": "a calculated one from the Alexandria database", "space_group": "P312", "cell": {"a": 6.605, "c": 7.886}, "sites": [["Cs", "1a", 0, 0, 0], ["Mg", "1d", "1/3", "2/3", 0.5], ["As", "1f", "2/3", "1/3", 0.5], ["Cl", "6l", 0.3754, 0.0002, 0.6833]]}}, "values": {"formation_energy_eV_per_atom": -1.636, "energy_above_hull_meV_per_atom": 75, "cohesive_energy_eV_per_atom": 3.14, "band_gap_eV": 3.87, "gap_is_direct": false, "least_direct_gap_eV": 3.93, "density_g_per_cm3": 2.63, "volume_Å3_per_atom": 31.23, "magnetic_order": "none", "dimensions_of_bonding": 3, "is_polar": false, "nearest_neighbours_Å": {"As–Cl": 2.5, "Mg–Cl": 2.5, "Cs–Cl": 3.42}, "neighbours": {"Cs": "6 Cl at 3.42 Å", "Mg": "6 Cl at 2.50 Å [MgCl₆ octahedron, angles 84 to 96°]", "As": "6 Cl at 2.50 Å [AsCl₆ octahedron, angles 84 to 96°]", "Cl": "1 Mg at 2.50 Å, 1 As at 2.50 Å and 1 Cs at 3.42 Å"}, "lowest_mixture_of_other_formulas": [{"formula": "Cs3As2Cl9", "space_group": "P-3m1", "share_of_atoms": 0.518, "formation_energy_eV_per_atom": -1.607, "structure_is_from": "the Materials Project"}, {"formula": "MgCl2", "space_group": "R-3m", "share_of_atoms": 0.333, "formation_energy_eV_per_atom": -2.229, "structure_is_from": "the Materials Project"}, {"formula": "AsCl3", "space_group": "P2_12_12_1", "share_of_atoms": 0.148, "formation_energy_eV_per_atom": -0.905, "structure_is_from": "the Materials Project"}], "energy_above_that_mixture_meV_per_atom": 75}, "notes_on_the_results": {"notes": ["Through its 6 Cl, Mg shares edges with 3 As. Through its 6 Cl, As shares edges with 3 Mg. That count leaves out Cs.", "No moments survive from a start with parallel spins.", "The band gap is indirect, from a point near k = (0.33, −0.17, 0.4) to a point near k = (0.33, 0.33, 0.3). The least direct gap lies at a point near k = (0.33, 0.33, 0.3). Here k is in the reciprocal axes of the conventional cell."], "on_the_method": {"known_error": "On compounds with a large volume per atom in our tests, it missed measured formation enthalpies by 0.06 eV per atom and volumes by 1.7% on average. Its competing phases and elements may have used any of our builds. Put on one zero, their energies agreed within 0.13 meV per atom in nine of ten, but about one magnetic run in fifty ended in another state."}}, "run_times": {"relaxation_and_ground_state": ["The learned potential PET-MAD, first guess at the structure, which DFT may not use (9 atoms): 10 s on 4 vCPUs (AMD EPYC).", "r²SCAN+rVV10 single point, 2 runs (9 atoms): 11 s (180 k-points) and 16 s (48 k-points, spin-polarised) on 4 vCPUs (Intel Xeon).", "r²SCAN+rVV10 relaxation (9 atoms, 48 k-points, 5 steps): 17 s on 4 vCPUs (Intel Xeon).", "r²SCAN+rVV10 single point with band energies, 2 runs (9 atoms, 48 k-points): 13 s (bands at 35 k-points) and 13 s (bands at 16 k-points) on 4 vCPUs (Intel Xeon).", "Together these used 5.3 vCPU-minutes."]}}